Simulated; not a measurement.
{"formula": "KIn2F7", "space_group": "Immm", "property": "spin–orbit splittings at the band edges", "method": {"name": "r²SCAN with spin–orbit coupling", "program": "dft", "known_error": "In our tests on 11 semiconductors with no atom heavier than tellurium, r²SCAN's split-off energies were typically 5% under the measured ones (in Carrier and Wei, arXiv:cond-mat/0403409), while its gaps are usually too narrow, and its spin splittings have had only one test against measurement (Sakano et al., arXiv:1205.3005)."}, "notes": ["The bands, and so the gap, were made self-consistent with spin–orbit coupling, with no atom moved.", "The crystal has an inversion, which with time reversal keeps every level twofold, so no band's spins are split.", "The remaining notes are on the crystal's structure and ground state.", "The gap of a halide in r²SCAN is typically 25 to 35% too narrow, by our tests."], "structure": {"cell": {"a": 6.662, "b": 8.186, "c": 10.788}, "sites": [["K", "2a", 0, 0, 0], ["K", "2d", 0.5, 0, 0.5], ["In", "8l", 0, 0.2465, 0.308], ["F", "4h", 0, 0.2004, 0.5], ["F", "4i", 0, 0, 0.2601], ["F", "4j", 0.5, 0, 0.1666], ["F", "16o", 0.1888, 0.2696, 0.1438]], "relaxed_in": "r²SCAN", "starting_structure": "a measured one from the Crystallography Open Database"}, "values": {"r²SCAN_gap_without_the_coupling_eV": 4.81, "r²SCAN_gap_with_the_coupling_eV": 4.81, "valence_top_at": "Γ", "conduction_bottom_at": "Γ", "valence_spin_splitting_meV": 0, "valence_spin_splitting_coefficient_α_eV_Å": 0, "conduction_spin_splitting_meV": 0, "conduction_spin_splitting_coefficient_α_eV_Å": 0}, "ground_state": {"method": "r²SCAN", "program": "dft", "energy_above_hull_meV_per_atom": 0, "magnetic_order": "none"}, "notes_on_the_results": {"notes": ["Without the coupling, neither edge is a threefold level that lies clear of the other bands, so no split-off energy is given.", "The remaining notes are on the crystal's structure and ground state.", "The crystal's relaxation began in space group P2_1/m with 40 atoms in the primitive cell, and ended within 0.03 Å of the higher symmetry of space group Immm."]}, "run_times": {"this_property": ["r²SCAN+SOC single point with band energies (20 atoms, 45 k-points, with a search for the band edges over many further k-points): 14 s on 16 vCPUs (AMD EPYC)."]}}